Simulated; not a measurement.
{"material": "amorphous Si₀.₈In₀.₂O₁.₁₆N₀.₅ on GaN", "family": "amorphous insulators on GaN and silicon carbide", "design": {"channel": "GaN", "host": "Si", "guest": "In", "share": 0.2, "nitrogen": 0.3}, "what": "one periodic stack of amorphous Si₀.₈In₀.₂O₁.₁₆N₀.₅ and GaN(0001), with two interfaces", "formula": "Ga120In10H18N148O62Si40", "method": "Quenched from the melt with the learned potential PET-MAD, and partly relaxed in r²SCAN with the channel's inner planes held. The barriers use this stack's line-up, HSE06 edges for the channel, and dielectric-dependent PBE0 edges for the vibrating glass. The channel is two mirrored halves, whose backs are capped with hydrogen and face each other across a gap.", "check_against_measurements": {"summary": "Barriers for holes were compared with 18 photoemission values from three groups, mostly of simple oxides on GaN. A change of insulator within one group's values was 0.63 eV off, against 1.03 eV for predicting no change, but among the metal oxides alone it was hardly better than predicting no change. Barriers for electrons failed the same check (1.6 eV off, no better than no change), and oxynitrides, the interface's own dipole and the other properties are unchecked.", "properties": {"barrier for holes": {"bar": "missed, with an error in a change of 0.63 eV, where 0.5 was allowed and predicting no change gives 1.03", "least_change_taken_as_resolved": "0.65 eV"}}, "failed": {"barrier for electrons": "an error in a change of 1.63 eV, against a bar of 0.50 and 1.60 for predicting no change"}}, "known_limit": "Against 12 measured cases on GaN and SiC, ten of this method's conduction edges were within about 0.8 eV, as often high as low. MgO's was about 3 eV too low, and that of an oxide of Al and Ti 1.5 eV too high. So a change in the barrier for electrons between insulators was no better than predicting none.", "caveats": ["By our own rule, a cell is partly crystallised if its cations' strongest Bragg peak is over half a perfect crystal's. Glassy ones have 0.15 to 0.4 of it, and some lie between.", "The hybrid's gaps of these glasses can miss those of real films by about 2 eV either way. Silica's is 9.9 eV against a measured 8.9 (Afanas'ev and Stesmans, 2000), and MgO's barriers on GaN are 2.3 eV for holes and 0.1 for electrons, against a measured 1.2 and 2.8 (Supardan and colleagues, 2019)."], "against_photoemission": "This very pair wasn't compared. In the check's SiO₂ on GaN, the barrier for holes is within 0.1 eV of the median of 2 series of measurements (whose values span 1.2 eV). Nitrogen moves the valence edge, and this design may miss by another amount.", "quench_ps": 13.8, "partly_crystallised": false, "strongest_bragg_peak_of_the_cations": 0.193, "barriers_ev": {"electrons": 1.135, "holes": 0.971}, "r2scan_gap_at_one_k_point_ev": 0.036, "largest_force_left_ev_angstrom": 0.079, "structure_from_learned_potential": {"lattice_angstrom": [[9.567, 5.524, 0.0], [-9.567, 5.524, 0.0], [0.0, 0.0, 49.122]], "sites_fractional": [["Ga", 0.9954, 0.5102, 0.5751], ["Ga", 0.1639, 0.8339, 0.569], ["Ga", 0.9975, 0.0062, 0.5737], ["Ga", 0.1662, 0.3353, 0.5655], ["Ga", 0.3299, 0.6694, 0.5734], ["Ga", 0.337, 0.1673, 0.567], ["Ga", 0.5044, 0.5075, 0.5708], ["Ga", 0.6667, 0.8351, 0.5695], ["Ga", 0.5008, 0.9974, 0.5676], ["Ga", 0.663, 0.328, 0.5727], ["Ga", 0.8326, 0.6733, 0.5705], ["Ga", 0.8385, 0.1799, 0.5738], ["N", 0.1643, 0.6657, 0.5581], ["N", 0.3334, 0.9995, 0.5554], ["N", 0.1677, 0.1679, 0.5578], ["N", 0.3339, 0.5025, 0.5588], ["N", 0.4974, 0.8266, 0.5569], ["N", 0.5022, 0.3387, 0.5583], ["N", 0.6651, 0.6702, 0.5557], ["N", 0.8325, 0.0078, 0.5597], ["N", 0.6688, 0.1666, 0.5574], ["N", 0.8265, 0.4997, 0.5591], ["N", 0.9998, 0.8421, 0.5579], ["N", 0.0033, 0.344, 0.559], ["Ga", 0.1663, 0.6655, 0.5188], ["Ga", 0.333, 0.9988, 0.5169], ["Ga", 0.166, 0.1651, 0.5176], ["Ga", 0.3353, 0.5023, 0.5183], ["Ga", 0.4993, 0.8313, 0.5179], ["Ga", 0.5021, 0.3352, 0.5184], ["Ga", 0.6668, 0.6673, 0.5174], ["Ga", 0.8333, 0.0015, 0.5192], ["Ga", 0.6675, 0.1671, 0.5183], ["Ga", 0.8325, 0.4998, 0.5193], ["Ga", 0.9996, 0.8347, 0.5184], ["Ga", 0.9985, 0.3352, 0.5185], ["N", 0.0, 0.5, 0.5053], ["N", 0.1667, 0.8333, 0.5053], ["N", 0.0, 0.0, 0.5053], ["N", 0.1667, 0.3333, 0.5053], ["N", 0.3333, 0.6667, 0.5053], ["N", 0.3333, 0.1667, 0.5053], ["N", 0.5, 0.5, 0.5053], ["N", 0.6667, 0.8333, 0.5053], ["N", 0.5, 0.0, 0.5053], ["N", 0.6667, 0.3333, 0.5053], ["N", 0.8333, 0.6667, 0.5053], ["N", 0.8333, 0.1667, 0.5053], ["Ga", 0.0, 0.5, 0.4654], ["Ga", 0.1667, 0.8333, 0.4654], ["Ga", 0.0, 0.0, 0.4654], ["Ga", 0.1667, 0.3333, 0.4654], ["Ga", 0.3333, 0.6667, 0.4654], ["Ga", 0.3333, 0.1667, 0.4654], ["Ga", 0.5, 0.5, 0.4654], ["Ga", 0.6667, 0.8333, 0.4654], ["Ga", 0.5, 0.0, 0.4654], ["Ga", 0.6667, 0.3333, 0.4654], ["Ga", 0.8333, 0.6667, 0.4654], ["Ga", 0.8333, 0.1667, 0.4654], ["N", 0.1667, 0.6667, 0.4524], ["N", 0.3333, 1.0, 0.4524], ["N", 0.1667, 0.1667, 0.4524], ["N", 0.3333, 0.5, 0.4524], ["N", 0.5, 0.8333, 0.4524], ["N", 0.5, 0.3333, 0.4524], ["N", 0.6667, 0.6667, 0.4524], ["N", 0.8333, 1.0, 0.4524], ["N", 0.6667, 0.1667, 0.4524], ["N", 0.8333, 0.5, 0.4524], ["N", 0.0, 0.8333, 0.4524], ["N", 1.0, 0.3333, 0.4524], ["Ga", 0.1667, 0.6667, 0.4126], ["Ga", 0.3333, 1.0, 0.4126], ["Ga", 0.1667, 0.1667, 0.4126], ["Ga", 0.3333, 0.5, 0.4126], ["Ga", 0.5, 0.8333, 0.4126], ["Ga", 0.5, 0.3333, 0.4126], ["Ga", 0.6667, 0.6667, 0.4126], ["Ga", 0.8333, 1.0, 0.4126], ["Ga", 0.6667, 0.1667, 0.4126], ["Ga", 0.8333, 0.5, 0.4126], ["Ga", 0.0, 0.8333, 0.4126], ["Ga", 1.0, 0.3333, 0.4126], ["N", 0.0, 0.5, 0.3995], ["N", 0.1667, 0.8333, 0.3995], ["N", 0.0, 0.0, 0.3995], ["N", 0.1667, 0.3333, 0.3995], ["N", 0.3333, 0.6667, 0.3995], ["N", 0.3333, 0.1667, 0.3995], ["N", 0.5, 0.5, 0.3995], ["N", 0.6667, 0.8333, 0.3995], ["N", 0.5, 0.0, 0.3995], ["N", 0.6667, 0.3333, 0.3995], ["N", 0.8333, 0.6667, 0.3995], ["N", 0.8333, 0.1667, 0.3995], ["Ga", 0.0, 0.5, 0.3597], ["Ga", 0.1667, 0.8333, 0.3597], ["Ga", 0.0, 0.0, 0.3597], ["Ga", 0.1667, 0.3333, 0.3597], ["Ga", 0.3333, 0.6667, 0.3597], ["Ga", 0.3333, 0.1667, 0.3597], ["Ga", 0.5, 0.5, 0.3597], ["Ga", 0.6667, 0.8333, 0.3597], ["Ga", 0.5, 0.0, 0.3597], ["Ga", 0.6667, 0.3333, 0.3597], ["Ga", 0.8333, 0.6667, 0.3597], ["Ga", 0.8333, 0.1667, 0.3597], ["N", 0.1667, 0.6667, 0.3467], ["N", 0.3333, 1.0, 0.3467], ["N", 0.1667, 0.1667, 0.3467], ["N", 0.3333, 0.5, 0.3467], ["N", 0.5, 0.8333, 0.3467], ["N", 0.5, 0.3333, 0.3467], ["N", 0.6667, 0.6667, 0.3467], ["N", 0.8333, 1.0, 0.3467], ["N", 0.6667, 0.1667, 0.3467], ["N", 0.8333, 0.5, 0.3467], ["N", 0.0, 0.8333, 0.3467], ["N", 1.0, 0.3333, 0.3467], ["H", 0.3333, 1.0, 0.3259], ["H", 0.1667, 0.1667, 0.3259], ["H", 0.3333, 0.5, 0.3259], ["H", 0.5, 0.8333, 0.3259], ["H", 0.6667, 0.6667, 0.3259], ["H", 0.6667, 0.1667, 0.3259], ["H", 0.8333, 0.5, 0.3259], ["H", 0.0, 0.8333, 0.3259], ["H", 1.0, 0.3333, 0.3259], ["Ga", 0.988, 0.4826, 0.9941], ["Ga", 0.1733, 0.8254, 0.0008], ["Ga", 0.9894, 0.995, 0.9986], ["Ga", 0.1715, 0.3352, 0.9985], ["Ga", 0.3402, 0.6653, 0.999], ["Ga", 0.3339, 0.1622, 0.0015], ["Ga", 0.5004, 0.4921, 0.0003], ["Ga", 0.6637, 0.8329, 0.0044], ["Ga", 0.5018, 0.9992, 0.0014], ["Ga", 0.6776, 0.3298, 0.9998], ["Ga", 0.8383, 0.6663, 0.0004], ["Ga", 0.8314, 0.1805, 0.9984], ["N", 0.1674, 0.6554, 0.0118], ["N", 0.335, 0.9962, 0.0145], ["N", 0.1619, 0.1625, 0.012], ["N", 0.3403, 0.4987, 0.0129], ["N", 0.5002, 0.832, 0.0148], ["N", 0.5056, 0.3322, 0.013], ["N", 0.6661, 0.6647, 0.0115], ["N", 0.8285, 0.0049, 0.0116], ["N", 0.6631, 0.1633, 0.0155], ["N", 0.8365, 0.5008, 0.0133], ["N", 0.0046, 0.8337, 0.0127], ["N", 0.0085, 0.3331, 0.013], ["Ga", 0.1657, 0.6634, 0.0515], ["Ga", 0.3336, 0.9992, 0.0534], ["Ga", 0.1656, 0.1668, 0.052], ["Ga", 0.3336, 0.4997, 0.0525], ["Ga", 0.4987, 0.8332, 0.0538], ["Ga", 0.5014, 0.333, 0.0527], ["Ga", 0.6667, 0.6652, 0.053], ["Ga", 0.8342, 0.0031, 0.0525], ["Ga", 0.6665, 0.1667, 0.0536], ["Ga", 0.8349, 0.4994, 0.0523], ["Ga", 0.0015, 0.8339, 0.0524], ["Ga", 0.0017, 0.3348, 0.0519], ["N", 0.0, 0.5, 0.0659], ["N", 0.1667, 0.8333, 0.0659], ["N", 0.0, 0.0, 0.0659], ["N", 0.1667, 0.3333, 0.0659], ["N", 0.3333, 0.6667, 0.0659], ["N", 0.3333, 0.1667, 0.0659], ["N", 0.5, 0.5, 0.0659], ["N", 0.6667, 0.8333, 0.0659], ["N", 0.5, 0.0, 0.0659], ["N", 0.6667, 0.3333, 0.0659], ["N", 0.8333, 0.6667, 0.0659], ["N", 0.8333, 0.1667, 0.0659], ["Ga", 0.0, 0.5, 0.1057], ["Ga", 0.1667, 0.8333, 0.1057], ["Ga", 0.0, 0.0, 0.1057], ["Ga", 0.1667, 0.3333, 0.1057], ["Ga", 0.3333, 0.6667, 0.1057], ["Ga", 0.3333, 0.1667, 0.1057], ["Ga", 0.5, 0.5, 0.1057], ["Ga", 0.6667, 0.8333, 0.1057], ["Ga", 0.5, 0.0, 0.1057], ["Ga", 0.6667, 0.3333, 0.1057], ["Ga", 0.8333, 0.6667, 0.1057], ["Ga", 0.8333, 0.1667, 0.1057], ["N", 0.1667, 0.6667, 0.1188], ["N", 0.3333, 1.0, 0.1188], ["N", 0.1667, 0.1667, 0.1188], ["N", 0.3333, 0.5, 0.1188], ["N", 0.5, 0.8333, 0.1188], ["N", 0.5, 0.3333, 0.1188], ["N", 0.6667, 0.6667, 0.1188], ["N", 0.8333, 1.0, 0.1188], ["N", 0.6667, 0.1667, 0.1188], ["N", 0.8333, 0.5, 0.1188], ["N", 0.0, 0.8333, 0.1188], ["N", 1.0, 0.3333, 0.1188], ["Ga", 0.1667, 0.6667, 0.1586], ["Ga", 0.3333, 1.0, 0.1586], ["Ga", 0.1667, 0.1667, 0.1586], ["Ga", 0.3333, 0.5, 0.1586], ["Ga", 0.5, 0.8333, 0.1586], ["Ga", 0.5, 0.3333, 0.1586], ["Ga", 0.6667, 0.6667, 0.1586], ["Ga", 0.8333, 1.0, 0.1586], ["Ga", 0.6667, 0.1667, 0.1586], ["Ga", 0.8333, 0.5, 0.1586], ["Ga", 0.0, 0.8333, 0.1586], ["Ga", 1.0, 0.3333, 0.1586], ["N", 0.0, 0.5, 0.1716], ["N", 0.1667, 0.8333, 0.1716], ["N", 0.0, 0.0, 0.1716], ["N", 0.1667, 0.3333, 0.1716], ["N", 0.3333, 0.6667, 0.1716], ["N", 0.3333, 0.1667, 0.1716], ["N", 0.5, 0.5, 0.1716], ["N", 0.6667, 0.8333, 0.1716], ["N", 0.5, 0.0, 0.1716], ["N", 0.6667, 0.3333, 0.1716], ["N", 0.8333, 0.6667, 0.1716], ["N", 0.8333, 0.1667, 0.1716], ["Ga", 0.0, 0.5, 0.2115], ["Ga", 0.1667, 0.8333, 0.2115], ["Ga", 0.0, 0.0, 0.2115], ["Ga", 0.1667, 0.3333, 0.2115], ["Ga", 0.3333, 0.6667, 0.2115], ["Ga", 0.3333, 0.1667, 0.2115], ["Ga", 0.5, 0.5, 0.2115], ["Ga", 0.6667, 0.8333, 0.2115], ["Ga", 0.5, 0.0, 0.2115], ["Ga", 0.6667, 0.3333, 0.2115], ["Ga", 0.8333, 0.6667, 0.2115], ["Ga", 0.8333, 0.1667, 0.2115], ["N", 0.1667, 0.6667, 0.2245], ["N", 0.3333, 1.0, 0.2245], ["N", 0.1667, 0.1667, 0.2245], ["N", 0.3333, 0.5, 0.2245], ["N", 0.5, 0.8333, 0.2245], ["N", 0.5, 0.3333, 0.2245], ["N", 0.6667, 0.6667, 0.2245], ["N", 0.8333, 1.0, 0.2245], ["N", 0.6667, 0.1667, 0.2245], ["N", 0.8333, 0.5, 0.2245], ["N", 0.0, 0.8333, 0.2245], ["N", 1.0, 0.3333, 0.2245], ["H", 0.3333, 1.0, 0.2453], ["H", 0.1667, 0.1667, 0.2453], ["H", 0.3333, 0.5, 0.2453], ["H", 0.5, 0.8333, 0.2453], ["H", 0.6667, 0.6667, 0.2453], ["H", 0.6667, 0.1667, 0.2453], ["H", 0.8333, 0.5, 0.2453], ["H", 0.0, 0.8333, 0.2453], ["H", 1.0, 0.3333, 0.2453], ["Si", 0.5732, 0.1883, 0.896], ["N", 0.7355, 0.5208, 0.8389], ["O", 0.2, 0.3934, 0.9622], ["O", 0.0642, 0.4351, 0.689], ["Si", 0.3288, 0.2543, 0.7991], ["Si", 0.3356, 0.9733, 0.6153], ["O", 0.7835, 0.0376, 0.9426], ["N", 0.3911, 0.5722, 0.9188], ["In", 0.3605, 0.5532, 0.8757], ["O", 0.1836, 0.677, 0.898], ["In", 0.062, 0.4314, 0.7325], ["O", 0.6664, 0.7719, 0.9454], ["Si", 0.3189, 0.4279, 0.9396], ["O", 0.5943, 0.8914, 0.8164], ["O", 0.2601, 0.1114, 0.684], ["O", 0.5767, 0.6429, 0.8232], ["O", 0.4766, 0.869, 0.7268], ["N", 0.1896, 0.1581, 0.8212], ["O", 0.2527, 0.2392, 0.6308], ["N", 0.5268, 0.876, 0.9186], ["Si", 0.0706, 0.7157, 0.6276], ["Si", 0.4631, 0.2786, 0.947], ["In", 0.7558, 0.019, 0.7935], ["Si", 0.7522, 0.3168, 0.9447], ["O", 0.6205, 0.4259, 0.6932], ["O", 0.6668, 0.0553, 0.7609], ["O", 0.6371, 0.8301, 0.6104], ["N", 0.16, 0.3782, 0.8532], ["O", 0.5584, 0.0164, 0.9664], ["O", 0.9769, 0.7685, 0.6446], ["O", 0.4588, 0.4285, 0.9548], ["N", 0.8377, 0.3123, 0.9723], ["N", 0.2408, 0.2971, 0.7738], ["N", 0.6715, 0.1811, 0.9224], ["O", 0.9749, 0.5848, 0.6074], ["Si", 0.1316, 0.1399, 0.688], ["N", 0.4899, 0.7706, 0.8641], ["O", 0.8203, 0.6393, 0.9639], ["Si", 0.0126, 0.8781, 0.8997], ["O", 0.7236, 0.0189, 0.8801], ["Si", 0.0566, 0.027, 0.8004], ["O", 0.9252, 0.5364, 0.8775], ["N", 0.4649, 0.9495, 0.6042], ["N", 0.0775, 0.4211, 0.8002], ["O", 0.0088, 0.1078, 0.6055], ["O", 0.0841, 0.3254, 0.6423], ["In", 0.7652, 0.5245, 0.7239], ["O", 0.3737, 0.1439, 0.7864], ["N", 0.7741, 0.8528, 0.8503], ["O", 0.8728, 0.8726, 0.6837], ["O", 0.2125, 0.6588, 0.7247], ["Si", 0.6702, 0.6915, 0.6193], ["N", 0.1164, 0.0268, 0.767], ["O", 0.9383, 0.5139, 0.7263], ["N", 0.8828, 0.9175, 0.9051], ["O", 0.4891, 0.4755, 0.8645], ["O", 0.7283, 0.3041, 0.6571], ["Si", 0.8762, 0.9325, 0.7138], ["O", 0.2078, 0.3099, 0.6891], ["O", 0.4644, 0.8135, 0.649], ["O", 0.3612, 0.1325, 0.6032], ["N", 0.6941, 0.6697, 0.6521], ["Si", 0.3136, 0.8242, 0.7321], ["O", 0.5735, 0.6535, 0.7142], ["N", 0.9661, 0.1177, 0.7982], ["O", 0.8624, 0.2725, 0.607], ["Si", 0.6288, 0.9301, 0.7403], ["O", 0.4978, 0.0333, 0.8813], ["Si", 0.6306, 0.0256, 0.938], ["Si", 0.8253, 0.916, 0.9389], ["In", 0.2356, 0.7077, 0.9395], ["O", 0.6831, 0.0709, 0.636], ["In", 0.0735, 0.6359, 0.6904], ["N", 0.3932, 0.7029, 0.9628], ["N", 0.9562, 0.952, 0.9611], ["O", 0.2519, 0.2904, 0.9194], ["Si", 0.5013, 0.7263, 0.9363], ["Si", 0.6075, 0.7886, 0.8386], ["N", 0.0445, 0.0735, 0.7173], ["Si", 0.3637, 0.1891, 0.6355], ["Si", 0.045, 0.3941, 0.8327], ["N", 0.0397, 0.8129, 0.8705], ["O", 0.8131, 0.7527, 0.6019], ["O", 0.4661, 0.377, 0.8137], ["O", 0.7531, 0.9728, 0.7174], ["Si", 0.1693, 0.4086, 0.6702], ["O", 0.6641, 0.5617, 0.7545], ["O", 0.3436, 0.1231, 0.7337], ["Si", 0.0452, 0.6835, 0.8896], ["Si", 0.2907, 0.1916, 0.9015], ["Si", 0.6644, 0.6959, 0.7418], ["O", 0.5121, 0.1545, 0.6912], ["O", 0.8339, 0.8019, 0.7345], ["Si", 0.7987, 0.4323, 0.8573], ["In", 0.1518, 0.9864, 0.9513], ["Si", 0.3115, 0.6694, 0.6425], ["O", 0.8228, 0.4628, 0.9279], ["O", 0.6327, 0.2719, 0.6083], ["Si", 0.3539, 0.0709, 0.7033], ["N", 0.9999, 0.7416, 0.9198], ["O", 0.039, 0.0881, 0.6603], ["In", 0.2636, 0.7967, 0.8049], ["In", 0.5152, 0.5735, 0.6767], ["O", 0.6704, 0.303, 0.8733], ["O", 0.1693, 0.0234, 0.9083], ["Si", 0.7303, 0.2344, 0.6272], ["N", 0.3311, 0.1562, 0.964], ["O", 0.8862, 0.6473, 0.6892], ["N", 0.02, 0.2514, 0.7513], ["N", 0.281, 0.8823, 0.7616], ["Si", 0.9164, 0.6127, 0.9436], ["O", 0.627, 0.801, 0.7588], ["O", 0.9945, 0.102, 0.8634], ["O", 0.8931, 0.3728, 0.8408], ["N", 0.167, 0.6831, 0.6511], ["O", 0.2684, 0.2108, 0.8704], ["Si", 0.0818, 0.2904, 0.7846], ["Si", 0.5964, 0.2993, 0.6735], ["N", 0.3246, 0.5497, 0.6626], ["Si", 0.2777, 0.0338, 0.7624], ["O", 0.3483, 0.0391, 0.6456], ["Si", 0.5649, 0.9183, 0.6258], ["Si", 0.0851, 0.1839, 0.6332], ["O", 0.9891, 0.8679, 0.8091], ["Si", 0.5502, 0.9156, 0.8842], ["O", 0.5388, 0.5524, 0.6069], ["N", 0.4543, 0.2301, 0.9121], ["O", 0.2838, 0.9017, 0.7054], ["Si", 0.1497, 0.214, 0.8513], ["Si", 0.5659, 0.4982, 0.8358], ["Si", 0.8425, 0.9754, 0.8746], ["In", 0.8767, 0.7421, 0.8408], ["O", 0.494, 0.3126, 0.6507], ["O", 0.6157, 0.321, 0.9605], ["O", 0.304, 0.636, 0.6099], ["O", 0.2206, 0.8557, 0.9641], ["N", 0.1757, 0.852, 0.6067], ["Si", 0.1163, 0.1632, 0.749], ["O", 0.0348, 0.5889, 0.9597], ["Si", 0.8564, 0.7391, 0.6669]]}, "structure_after_r2scan": {"lattice_angstrom": [[9.567, 5.524, 0.0], [-9.567, 5.524, 0.0], [0.0, 0.0, 49.122]], "sites_fractional": [["Ga", 0.9975, 0.5113, 0.5749], ["Ga", 0.165, 0.8345, 0.5695], ["Ga", 0.9992, 0.0068, 0.5736], ["Ga", 0.1668, 0.3352, 0.566], ["Ga", 0.3306, 0.6685, 0.5736], ["Ga", 0.3379, 0.1674, 0.567], ["Ga", 0.5053, 0.508, 0.5709], ["Ga", 0.6675, 0.8358, 0.5697], ["Ga", 0.5012, 0.9971, 0.5681], ["Ga", 0.6643, 0.3283, 0.5731], ["Ga", 0.8333, 0.6738, 0.5706], ["Ga", 0.8389, 0.1803, 0.5737], ["N", 0.1661, 0.6669, 0.5582], ["N", 0.3345, 0.9997, 0.5557], ["N", 0.169, 0.1683, 0.5578], ["N", 0.3346, 0.5025, 0.5589], ["N", 0.4982, 0.827, 0.5572], ["N", 0.5035, 0.339, 0.5586], ["N", 0.6664, 0.6714, 0.5559], ["N", 0.8339, 0.0083, 0.5599], ["N", 0.6691, 0.1669, 0.5576], ["N", 0.8278, 0.5005, 0.5594], ["N", 0.0008, 0.8421, 0.5581], ["N", 0.0039, 0.3442, 0.5591], ["Ga", 0.1665, 0.6658, 0.5189], ["Ga", 0.3332, 0.9988, 0.5171], ["Ga", 0.1662, 0.1654, 0.5176], ["Ga", 0.3352, 0.5023, 0.5184], ["Ga", 0.4993, 0.8314, 0.518], ["Ga", 0.5024, 0.3355, 0.5185], ["Ga", 0.6669, 0.6675, 0.5175], ["Ga", 0.8334, 0.0015, 0.5192], ["Ga", 0.6674, 0.1671, 0.5184], ["Ga", 0.8325, 0.4998, 0.5193], ["Ga", 0.9999, 0.8347, 0.5185], ["Ga", 0.9988, 0.3353, 0.5186], ["N", 0.0, 0.5, 0.5053], ["N", 0.1667, 0.8333, 0.5053], ["N", 0.0, 0.0, 0.5053], ["N", 0.1667, 0.3333, 0.5053], ["N", 0.3333, 0.6667, 0.5053], ["N", 0.3333, 0.1667, 0.5053], ["N", 0.5, 0.5, 0.5053], ["N", 0.6667, 0.8333, 0.5053], ["N", 0.5, 0.0, 0.5053], ["N", 0.6667, 0.3333, 0.5053], ["N", 0.8333, 0.6667, 0.5053], ["N", 0.8333, 0.1667, 0.5053], ["Ga", 0.0, 0.5, 0.4654], ["Ga", 0.1667, 0.8333, 0.4654], ["Ga", 0.0, 0.0, 0.4654], ["Ga", 0.1667, 0.3333, 0.4654], ["Ga", 0.3333, 0.6667, 0.4654], ["Ga", 0.3333, 0.1667, 0.4654], ["Ga", 0.5, 0.5, 0.4654], ["Ga", 0.6667, 0.8333, 0.4654], ["Ga", 0.5, 0.0, 0.4654], ["Ga", 0.6667, 0.3333, 0.4654], ["Ga", 0.8333, 0.6667, 0.4654], ["Ga", 0.8333, 0.1667, 0.4654], ["N", 0.1667, 0.6667, 0.4524], ["N", 0.3333, 1.0, 0.4524], ["N", 0.1667, 0.1667, 0.4524], ["N", 0.3333, 0.5, 0.4524], ["N", 0.5, 0.8333, 0.4524], ["N", 0.5, 0.3333, 0.4524], ["N", 0.6667, 0.6667, 0.4524], ["N", 0.8333, 1.0, 0.4524], ["N", 0.6667, 0.1667, 0.4524], ["N", 0.8333, 0.5, 0.4524], ["N", 0.0, 0.8333, 0.4524], ["N", 1.0, 0.3333, 0.4524], ["Ga", 0.1667, 0.6667, 0.4126], ["Ga", 0.3333, 1.0, 0.4126], ["Ga", 0.1667, 0.1667, 0.4126], ["Ga", 0.3333, 0.5, 0.4126], ["Ga", 0.5, 0.8333, 0.4126], ["Ga", 0.5, 0.3333, 0.4126], ["Ga", 0.6667, 0.6667, 0.4126], ["Ga", 0.8333, 1.0, 0.4126], ["Ga", 0.6667, 0.1667, 0.4126], ["Ga", 0.8333, 0.5, 0.4126], ["Ga", 0.0, 0.8333, 0.4126], ["Ga", 1.0, 0.3333, 0.4126], ["N", 0.0, 0.5, 0.3995], ["N", 0.1667, 0.8333, 0.3995], ["N", 0.0, 0.0, 0.3995], ["N", 0.1667, 0.3333, 0.3995], ["N", 0.3333, 0.6667, 0.3995], ["N", 0.3333, 0.1667, 0.3995], ["N", 0.5, 0.5, 0.3995], ["N", 0.6667, 0.8333, 0.3995], ["N", 0.5, 0.0, 0.3995], ["N", 0.6667, 0.3333, 0.3995], ["N", 0.8333, 0.6667, 0.3995], ["N", 0.8333, 0.1667, 0.3995], ["Ga", 0.0, 0.5, 0.3597], ["Ga", 0.1667, 0.8333, 0.3597], ["Ga", 0.0, 0.0, 0.3597], ["Ga", 0.1667, 0.3333, 0.3597], ["Ga", 0.3333, 0.6667, 0.3597], ["Ga", 0.3333, 0.1667, 0.3597], ["Ga", 0.5, 0.5, 0.3597], ["Ga", 0.6667, 0.8333, 0.3597], ["Ga", 0.5, 0.0, 0.3597], ["Ga", 0.6667, 0.3333, 0.3597], ["Ga", 0.8333, 0.6667, 0.3597], ["Ga", 0.8333, 0.1667, 0.3597], ["N", 0.1667, 0.6667, 0.3467], ["N", 0.3333, 1.0, 0.3467], ["N", 0.1667, 0.1667, 0.3467], ["N", 0.3333, 0.5, 0.3467], ["N", 0.5, 0.8333, 0.3467], ["N", 0.5, 0.3333, 0.3467], ["N", 0.6667, 0.6667, 0.3467], ["N", 0.8333, 1.0, 0.3467], ["N", 0.6667, 0.1667, 0.3467], ["N", 0.8333, 0.5, 0.3467], ["N", 0.0, 0.8333, 0.3467], ["N", 1.0, 0.3333, 0.3467], ["H", 0.3333, 1.0, 0.3259], ["H", 0.1667, 0.1667, 0.3259], ["H", 0.3333, 0.5, 0.3259], ["H", 0.5, 0.8333, 0.3259], ["H", 0.6667, 0.6667, 0.3259], ["H", 0.6667, 0.1667, 0.3259], ["H", 0.8333, 0.5, 0.3259], ["H", 0.0, 0.8333, 0.3259], ["H", 1.0, 0.3333, 0.3259], ["Ga", 0.9836, 0.4809, 0.9944], ["Ga", 0.1709, 0.8249, 0.0011], ["Ga", 0.986, 0.9935, 0.9986], ["Ga", 0.1682, 0.3338, 0.9991], ["Ga", 0.3349, 0.6627, 0.9998], ["Ga", 0.3305, 0.1608, 0.0016], ["Ga", 0.4992, 0.4923, 0.0015], ["Ga", 0.662, 0.8321, 0.0041], ["Ga", 0.4995, 0.9981, 0.0019], ["Ga", 0.6743, 0.328, 0.9999], ["Ga", 0.8358, 0.6652, 0.0005], ["Ga", 0.829, 0.1797, 0.9987], ["N", 0.1635, 0.6543, 0.012], ["N", 0.3329, 0.9955, 0.0144], ["N", 0.1591, 0.1614, 0.0121], ["N", 0.3377, 0.4974, 0.0131], ["N", 0.4974, 0.8298, 0.0145], ["N", 0.5027, 0.3305, 0.013], ["N", 0.6652, 0.6649, 0.012], ["N", 0.826, 0.0043, 0.0118], ["N", 0.6606, 0.162, 0.0156], ["N", 0.8332, 0.4993, 0.0134], ["N", 0.0022, 0.8329, 0.0126], ["N", 0.0055, 0.3328, 0.0131], ["Ga", 0.165, 0.6635, 0.0517], ["Ga", 0.3334, 0.9993, 0.0534], ["Ga", 0.165, 0.1665, 0.0521], ["Ga", 0.3332, 0.4995, 0.0529], ["Ga", 0.4985, 0.833, 0.0538], ["Ga", 0.5011, 0.3326, 0.0529], ["Ga", 0.6668, 0.6655, 0.0532], ["Ga", 0.8338, 0.003, 0.0526], ["Ga", 0.6663, 0.1666, 0.0538], ["Ga", 0.8345, 0.4993, 0.0525], ["Ga", 0.0012, 0.8337, 0.0524], ["Ga", 0.0012, 0.3347, 0.0521], ["N", 0.0, 0.5, 0.0659], ["N", 0.1667, 0.8333, 0.0659], ["N", 0.0, 0.0, 0.0659], ["N", 0.1667, 0.3333, 0.0659], ["N", 0.3333, 0.6667, 0.0659], ["N", 0.3333, 0.1667, 0.0659], ["N", 0.5, 0.5, 0.0659], ["N", 0.6667, 0.8333, 0.0659], ["N", 0.5, 0.0, 0.0659], ["N", 0.6667, 0.3333, 0.0659], ["N", 0.8333, 0.6667, 0.0659], ["N", 0.8333, 0.1667, 0.0659], ["Ga", 0.0, 0.5, 0.1057], ["Ga", 0.1667, 0.8333, 0.1057], ["Ga", 0.0, 0.0, 0.1057], ["Ga", 0.1667, 0.3333, 0.1057], ["Ga", 0.3333, 0.6667, 0.1057], ["Ga", 0.3333, 0.1667, 0.1057], ["Ga", 0.5, 0.5, 0.1057], ["Ga", 0.6667, 0.8333, 0.1057], ["Ga", 0.5, 0.0, 0.1057], ["Ga", 0.6667, 0.3333, 0.1057], ["Ga", 0.8333, 0.6667, 0.1057], ["Ga", 0.8333, 0.1667, 0.1057], ["N", 0.1667, 0.6667, 0.1188], ["N", 0.3333, 1.0, 0.1188], ["N", 0.1667, 0.1667, 0.1188], ["N", 0.3333, 0.5, 0.1188], ["N", 0.5, 0.8333, 0.1188], ["N", 0.5, 0.3333, 0.1188], ["N", 0.6667, 0.6667, 0.1188], ["N", 0.8333, 1.0, 0.1188], ["N", 0.6667, 0.1667, 0.1188], ["N", 0.8333, 0.5, 0.1188], ["N", 0.0, 0.8333, 0.1188], ["N", 1.0, 0.3333, 0.1188], ["Ga", 0.1667, 0.6667, 0.1586], ["Ga", 0.3333, 1.0, 0.1586], ["Ga", 0.1667, 0.1667, 0.1586], ["Ga", 0.3333, 0.5, 0.1586], ["Ga", 0.5, 0.8333, 0.1586], ["Ga", 0.5, 0.3333, 0.1586], ["Ga", 0.6667, 0.6667, 0.1586], ["Ga", 0.8333, 1.0, 0.1586], ["Ga", 0.6667, 0.1667, 0.1586], ["Ga", 0.8333, 0.5, 0.1586], ["Ga", 0.0, 0.8333, 0.1586], ["Ga", 1.0, 0.3333, 0.1586], ["N", 0.0, 0.5, 0.1716], ["N", 0.1667, 0.8333, 0.1716], ["N", 0.0, 0.0, 0.1716], ["N", 0.1667, 0.3333, 0.1716], ["N", 0.3333, 0.6667, 0.1716], ["N", 0.3333, 0.1667, 0.1716], ["N", 0.5, 0.5, 0.1716], ["N", 0.6667, 0.8333, 0.1716], ["N", 0.5, 0.0, 0.1716], ["N", 0.6667, 0.3333, 0.1716], ["N", 0.8333, 0.6667, 0.1716], ["N", 0.8333, 0.1667, 0.1716], ["Ga", 0.0, 0.5, 0.2115], ["Ga", 0.1667, 0.8333, 0.2115], ["Ga", 0.0, 0.0, 0.2115], ["Ga", 0.1667, 0.3333, 0.2115], ["Ga", 0.3333, 0.6667, 0.2115], ["Ga", 0.3333, 0.1667, 0.2115], ["Ga", 0.5, 0.5, 0.2115], ["Ga", 0.6667, 0.8333, 0.2115], ["Ga", 0.5, 0.0, 0.2115], ["Ga", 0.6667, 0.3333, 0.2115], ["Ga", 0.8333, 0.6667, 0.2115], ["Ga", 0.8333, 0.1667, 0.2115], ["N", 0.1667, 0.6667, 0.2245], ["N", 0.3333, 1.0, 0.2245], ["N", 0.1667, 0.1667, 0.2245], ["N", 0.3333, 0.5, 0.2245], ["N", 0.5, 0.8333, 0.2245], ["N", 0.5, 0.3333, 0.2245], ["N", 0.6667, 0.6667, 0.2245], ["N", 0.8333, 1.0, 0.2245], ["N", 0.6667, 0.1667, 0.2245], ["N", 0.8333, 0.5, 0.2245], ["N", 0.0, 0.8333, 0.2245], ["N", 1.0, 0.3333, 0.2245], ["H", 0.3333, 1.0, 0.2453], ["H", 0.1667, 0.1667, 0.2453], ["H", 0.3333, 0.5, 0.2453], ["H", 0.5, 0.8333, 0.2453], ["H", 0.6667, 0.6667, 0.2453], ["H", 0.6667, 0.1667, 0.2453], ["H", 0.8333, 0.5, 0.2453], ["H", 0.0, 0.8333, 0.2453], ["H", 1.0, 0.3333, 0.2453], ["Si", 0.5627, 0.1811, 0.8962], ["N", 0.7212, 0.5137, 0.8404], ["O", 0.1951, 0.3901, 0.9628], ["O", 0.0645, 0.4351, 0.6889], ["Si", 0.3182, 0.2348, 0.8027], ["Si", 0.3371, 0.9745, 0.616], ["O", 0.7755, 0.033, 0.9423], ["N", 0.3816, 0.5684, 0.9198], ["In", 0.3435, 0.5454, 0.8766], ["O", 0.1742, 0.6702, 0.8976], ["In", 0.0653, 0.4334, 0.7319], ["O", 0.6567, 0.7693, 0.947], ["Si", 0.3111, 0.4212, 0.94], ["O", 0.5691, 0.8715, 0.8159], ["O", 0.2728, 0.1211, 0.6863], ["O", 0.556, 0.6283, 0.8247], ["O", 0.4797, 0.8652, 0.7265], ["N", 0.1722, 0.1419, 0.8229], ["O", 0.2616, 0.2458, 0.6315], ["N", 0.5168, 0.8703, 0.919], ["Si", 0.0739, 0.7146, 0.6278], ["Si", 0.4555, 0.2735, 0.9468], ["In", 0.7366, 0.9901, 0.7931], ["Si", 0.7445, 0.3117, 0.9448], ["O", 0.6236, 0.4257, 0.6943], ["O", 0.666, 0.0546, 0.7609], ["O", 0.6399, 0.8314, 0.6107], ["N", 0.1463, 0.3684, 0.8546], ["O", 0.5488, 0.0062, 0.9665], ["O", 0.9782, 0.7639, 0.6452], ["O", 0.4513, 0.4224, 0.9542], ["N", 0.8309, 0.3084, 0.9723], ["N", 0.2265, 0.2666, 0.7754], ["N", 0.6618, 0.1751, 0.9225], ["O", 0.9805, 0.5825, 0.6079], ["Si", 0.1396, 0.1416, 0.6882], ["N", 0.476, 0.7621, 0.8648], ["O", 0.8138, 0.6351, 0.9641], ["Si", 0.0012, 0.8713, 0.8996], ["O", 0.7098, 0.0097, 0.8802], ["Si", 0.0425, 0.0171, 0.8015], ["O", 0.9157, 0.5293, 0.8777], ["N", 0.4672, 0.9509, 0.6052], ["N", 0.0704, 0.4046, 0.8011], ["O", 0.0165, 0.1068, 0.606], ["O", 0.0847, 0.3203, 0.6433], ["In", 0.7693, 0.5273, 0.7247], ["O", 0.3712, 0.1309, 0.7901], ["N", 0.7598, 0.8462, 0.8495], ["O", 0.8723, 0.8718, 0.6832], ["O", 0.2157, 0.659, 0.7245], ["Si", 0.6716, 0.6912, 0.6195], ["N", 0.1263, 0.0344, 0.7687], ["O", 0.9399, 0.5129, 0.7271], ["N", 0.8682, 0.9066, 0.905], ["O", 0.478, 0.4711, 0.8674], ["O", 0.734, 0.3055, 0.6578], ["Si", 0.8779, 0.9315, 0.713], ["O", 0.2067, 0.3099, 0.6905], ["O", 0.4677, 0.8107, 0.6496], ["O", 0.3658, 0.1348, 0.6034], ["N", 0.6946, 0.6684, 0.6524], ["Si", 0.3177, 0.8234, 0.7319], ["O", 0.581, 0.6571, 0.7148], ["N", 0.948, 0.1001, 0.7965], ["O", 0.863, 0.2651, 0.6077], ["Si", 0.6328, 0.9334, 0.7395], ["O", 0.485, 0.0258, 0.8817], ["Si", 0.6228, 0.0208, 0.9381], ["Si", 0.8173, 0.9115, 0.9391], ["In", 0.2241, 0.7038, 0.9392], ["O", 0.682, 0.07, 0.6376], ["In", 0.0735, 0.6354, 0.69], ["N", 0.3811, 0.6972, 0.9628], ["N", 0.949, 0.9486, 0.9611], ["O", 0.2419, 0.2859, 0.9193], ["Si", 0.4942, 0.7236, 0.9366], ["Si", 0.5899, 0.7758, 0.8393], ["N", 0.0487, 0.0681, 0.7171], ["Si", 0.3719, 0.1938, 0.6353], ["Si", 0.0334, 0.3835, 0.8336], ["N", 0.0265, 0.8056, 0.8703], ["O", 0.815, 0.7496, 0.6025], ["O", 0.4481, 0.3633, 0.8171], ["O", 0.7584, 0.9763, 0.7172], ["Si", 0.1707, 0.4078, 0.6706], ["O", 0.6724, 0.5684, 0.7558], ["O", 0.353, 0.1263, 0.7359], ["Si", 0.0355, 0.6777, 0.8892], ["Si", 0.2804, 0.1855, 0.9018], ["Si", 0.6717, 0.6999, 0.7422], ["O", 0.521, 0.1566, 0.6925], ["O", 0.8409, 0.8078, 0.7351], ["Si", 0.788, 0.426, 0.8578], ["In", 0.144, 0.9809, 0.9513], ["Si", 0.3142, 0.6681, 0.6427], ["O", 0.8134, 0.4576, 0.9279], ["O", 0.6389, 0.2762, 0.6091], ["Si", 0.3639, 0.0762, 0.7049], ["N", 0.9925, 0.736, 0.9197], ["O", 0.0505, 0.0857, 0.6604], ["In", 0.3058, 0.7972, 0.8053], ["In", 0.5173, 0.5735, 0.6771], ["O", 0.6612, 0.2945, 0.8735], ["O", 0.1569, 0.018, 0.9084], ["Si", 0.7332, 0.2334, 0.6278], ["N", 0.3226, 0.1526, 0.964], ["O", 0.8877, 0.6494, 0.6901], ["N", 0.0269, 0.254, 0.7502], ["N", 0.2898, 0.8813, 0.7622], ["Si", 0.9078, 0.6069, 0.9436], ["O", 0.6355, 0.8075, 0.7593], ["O", 0.9804, 0.0925, 0.8641], ["O", 0.8843, 0.3696, 0.8407], ["N", 0.1717, 0.6852, 0.6515], ["O", 0.2586, 0.205, 0.8707], ["Si", 0.0599, 0.2701, 0.7847], ["Si", 0.603, 0.301, 0.6743], ["N", 0.326, 0.5483, 0.6632], ["Si", 0.2891, 0.0324, 0.7638], ["O", 0.3502, 0.0425, 0.6462], ["Si", 0.5668, 0.918, 0.6265], ["Si", 0.0925, 0.1837, 0.6335], ["O", 0.9681, 0.8552, 0.8073], ["Si", 0.5372, 0.9084, 0.8846], ["O", 0.5396, 0.553, 0.6071], ["N", 0.4438, 0.2224, 0.9122], ["O", 0.2894, 0.9067, 0.7065], ["Si", 0.136, 0.2045, 0.8526], ["Si", 0.5518, 0.489, 0.8384], ["Si", 0.8279, 0.9655, 0.8746], ["In", 0.8642, 0.7344, 0.8405], ["O", 0.5001, 0.3142, 0.6517], ["O", 0.6072, 0.3143, 0.9604], ["O", 0.3059, 0.6358, 0.6102], ["O", 0.2146, 0.8521, 0.9641], ["N", 0.177, 0.8539, 0.6073], ["Si", 0.1119, 0.158, 0.7476], ["O", 0.0271, 0.5839, 0.9595], ["Si", 0.8568, 0.7367, 0.6668]]}, "definitions": "The barrier for holes is the channel's valence edge less the insulator's, and that for electrons is the insulator's conduction edge less the channel's. By our own rule, the glass's valence edge passes over one filled level for every 20 anions, which in oxides usually puts it 0.2 to 0.7 eV under the highest, and with nitrogen can put it further. Its conduction edge passes over up to as many empty levels that are spread over fewer than ten atoms.", "run_times": ["r²SCAN and HSE06 on the channel's crystal (4 atoms): 11 s on 16 vCPUs (Intel Xeon).", "melt, quench and vibrations of the glass with PET-MAD, 6 runs (122 atoms): 2,942 to 3,242 s each on 4 vCPUs (AMD EPYC).", "r²SCAN relaxation of the glass in the DFT code, 5 runs (122 atoms): 268 to 362 s each on 16 vCPUs (Intel Xeon).", "levels of the glass in the DFT code, once with HSE06 and twice with dielectric-dependent PBE0, 5 runs (122 atoms): 294 to 440 s each on 16 vCPUs (Intel Xeon).", "r²SCAN relaxation of the glass in the DFT code, with no result: 646 s on 16 vCPUs (Intel Xeon).", "melt and quench of the insulator on the channel with PET-MAD, 10 runs (308 atoms): 714 to 1,751 s each on 16 vCPUs (AMD EPYC, Intel Xeon).", "r²SCAN relaxation of the stack in the DFT code, 10 runs (398 atoms): 426 to 1,520 s each on 16 vCPUs (Intel Xeon)."]}